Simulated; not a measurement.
{"formula": "LaNbO4", "space_group": "C2/c", "property": "point defect", "of": {"defect": "interstitial O"}, "method": {"name": "HSE06 supercell at one k-point, with the atoms held where r²SCAN left them after a search in PBEsol, and corrected for its size", "program": "VASP 6.6.1, with our DFT code for the band gap and the permittivities, and pydefect 0.10.1 for the correction", "known_error": "This sort of defect wasn't checked systematically, but donors' levels deeper than 0.1 eV were 0.3 eV from measured ones on average, and anion vacancies' 0.5 eV."}, "notes": ["Charges from +2 to −2 were calculated, in a supercell of 60 atoms whose images lie 10.3 Å apart. There, at one mean-value k-point, away from Γ, VASP relaxed 16 defect structures with PBEsol, and then, with r²SCAN, the best at each charge that the defect held. A relaxation stops, often at its first step in the second functional, once it is predicted to gain under 4 meV more in the first or 8 meV in the second, and that gain is counted. One that runs out of steps may have up to 50 meV left. The size correction (after Kumagai and Oba) uses a static permittivity of 14 to 41 by axis.", "Only its likeliest places were calculated, so a lower one may have been missed. Only the nearest neighbours are listed, so longer bonds may be left out.", "In such a compound of Nb, HSE06's gap may be too wide as well as too narrow, and the levels' depths err with it.", "The remaining notes are on the crystal's structure and ground state.", "In a wide-gap oxide of Ti, V, Nb, Ta, Mo or W, the gap in r²SCAN is typically 0 to 15% below the measured edge of absorption, by our tests."], "caution": "Some of these results are doubtful; see the notes after them.", "structure": {"cell": {"a": 7.401, "b": 11.563, "c": 5.241, "beta": 131.53}, "sites": [["La", "4e", 0, 0.1287, 0.25], ["Nb", "4e", 0, 0.6069, 0.25], ["O", "8f", 0.1497, 0.2949, 0.6602], ["O", "8f", 0.2386, 0.4665, 0.179]], "relaxed_in": "r²SCAN", "starting_structure": "a measured one from the Crystallography Open Database"}, "values": {"host_band_gap_eV": 5.37, "stable_charges": [2, 0, -2], "transition_levels": [{"charges": "+2/0", "above_valence_band_eV": 1.17, "below_conduction_band_eV": 4.2}, {"charges": "0/-2", "above_valence_band_eV": 2.51, "below_conduction_band_eV": 2.85}]}, "ground_state": {"method": "r²SCAN", "program": "our DFT code", "energy_above_hull_meV_per_atom": 0, "magnetic_order": "none"}, "notes_on_the_results": {"notes": ["VASP then ran HSE06 on five of the defect's structures and on the perfect cell, with the atoms held. Those are the states that were stable in r²SCAN or might become so, and the hybrid hasn't tested any other charge. The valence-band top is the perfect cell's highest level, moved by r²SCAN's step from its k-point to the true top, and the gap of 5.4 eV is HSE06's by our DFT code.", "As the Fermi level rises through the gap, the defect's charge goes from +2 to 0, then −2. (+2/0) lies 1.17 eV above the valence-band top and 4.20 eV below the conduction-band bottom. It takes more than one electron at once (negative U), and there the charge +1 lies 0.23 eV higher. (0/−2) lies 2.51 eV above the valence-band top and 2.85 eV below the conduction-band bottom. It takes more than one electron at once (negative U), and there the charge −1 lies 0.23 eV higher.", "Counting from the valence-band top, the study from r²SCAN's energies, in the same gap, has (+2/0) at 1.07 eV; (0/−2) at 2.41 eV.", "At a charge of −2, it has 1 Nb at 2.05 Å, 1 O at 2.31 Å and 3 La at 2.43 to 2.63 Å. At a charge of 0, it has 1 O at 1.52 Å, and one O atom has moved 0.8 Å away from it. At a charge of +2, it has 2 O at 1.46 Å.", "At a charge of +1, HSE06 leaves a force of 2.2 eV/Å, net of any in the perfect cell, on an atom of a localised state that misses being stable by 0.23 eV, so that state might gain up to some tenths of an eV by relaxing."]}, "run_times": {"this_property": ["Our DFT code, r²SCAN single point (12 atoms, 60 k-points): 9 s on 4 vCPUs (AMD EPYC).", "Our DFT code, HSE06 single point with band energies (12 atoms, 32 k-points, bands at 6 k-points): 83 s on 16 vCPUs (AMD EPYC).", "Our DFT code, r²SCAN single point with band energies (12 atoms, 128 k-points, bands at 4 k-points): 12 s on 4 vCPUs (AMD EPYC).", "Our DFT code, r²SCAN DFPT Γ-point phonons, permittivity and Born charges with their ground state (12 atoms, 60 k-points, further k-points of its own for the field's response): 13 s on 16 vCPUs (AMD EPYC).", "Our DFT code, r²SCAN DFPT Γ-point phonons with their ground state (12 atoms, 224 k-points): 48 s on 16 vCPUs (Intel Xeon).", "pydefect, finite-size charge corrections, 19 runs: 2 to 4 s each on 4 vCPUs (AMD EPYC), summing to 45 s.", "Its runs, timed or not, include those on the perfect crystal, and the semilocal search for the defect's structures."]}}